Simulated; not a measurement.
{"material": "HfO2 with Y on 6.25% of the cation sites and compensating vacancies on 1.56% of the O sites, as a (111) film at 0% biaxial strain", "series": ["Fluorite oxides with 2 Y on cation sites and 1 anion vacancy, in a cell of 32 formula units, as a (111) film at 0% strain: the host changes", "HfO2 with 2 X on cation sites and 1 anion vacancy, in a cell of 32 formula units, as a (111) film at 0% strain: the element X changes", "HfO2 with 2n Y on cation sites and n anion vacancies, in a cell of 32 formula units, as a (111) film at 0% strain: the number n changes", "HfO2 with 2 Y on cation sites and 1 anion vacancy, in a cell of 32 formula units, as a (111) film: the strain changes"], "method": "Plane-wave PAW DFT in our DFT code, with static nuclei, in a neutral periodic cell of 32 formula units, Hf30Y2O63. Structures were searched with the learned potential PET-MAD, which also proposed the steps, and relaxed on r²SCAN+rVV10's forces at the k-point (¼, ¼, ¼). Values in r²SCAN, PBEsol and LDA are each relaxed again in that functional, on its own lattice, and HSE06's are single points on the r²SCAN+rVV10 structures. Energies, gaps and charges are taken on four k-points that include Γ, after a search for lower electronic states, which also tries spin in the main method, and in the others if the gap is narrow. A gap is between the last filled and the first empty level there, a defect's included. The smooth cutoff is centred at 570 eV, or 510 eV in HSE06. The film is a bulk cell with no surfaces, whose plane is held at this strain from the same composition's stress-free polar phase (positive is tensile). It can stretch and shear out of that plane. The polar phase's long axis is a, its polar and spacer layers alternate along b, and its polar axis is c. Space groups are those of the pure oxides. The starting state was tested for a plateau by relaxing its atoms further, towards 0.001 eV/Å, and then its cell if they moved, and any fall of over 0.5 meV per formula unit was kept. The reversed states and any minimum on a route weren't tested so. The cations are in one fixed quasi-random arrangement. Coordinations are Hoppe's effective ones, with their weighted bond lengths. The dopants' and vacancies' sites aren't searched again in the reversed state, so it can differ in energy. Uniform reversal is a climbing elastic band on which the rows of anions along c are held in step, as is the ions' net shift along a and b. The atoms are otherwise free. A barrier is its top over the starting state. That top wasn't tested for a second unstable direction, so a lower way may lie beside it. The polarisation is half the charge that a reversal moves along c, by Berry phases. Those phases, and the images' and the reversed state's energies, are at (¼, ¼, ¼). The steepest slope is the field along c at which the band's own path would run downhill throughout. Nothing is relaxed in a field, so it only estimates the intrinsic coercive field. Real films switch by nuclei and moving walls, at lower fields. The free path holds no atoms, and its barrier depends on the cell's size. It was searched with PET-MAD, on which its way between the saddles rests. The other methods have only the saddle that is highest in the main one.", "known_errors": ["The checks against measurements give mean differences, for r²SCAN+rVV10 unless another method is named. Our marks were set beforehand. A value's is in brackets, and changes between compositions or stresses have to be within 50% of their size, with 80% going the right way.", "The polarisation by the tetragonal route, against spontaneous ones inferred from Y-doped HfO2 films: 12% off on 3 values (mark 20%). This met our marks.", "That polarisation, against √3 times the remanent one of (111) HfO2 films with Ce, Y or Zr: 2.1 times as large on 5 values (mark 20%); the changes are 46% off; 2 of 2 go the right way. This missed our marks. A remanent value counts only the part of a film that is polar and switches.", "The steepest slope of a uniform reversal's energy against its polarisation, on the route where it's least, against the coercive fields along c of (111) HfO2 films with Ce, Y or Zr: 7.7 times as large on 5 values (mark 50%). This missed our marks. Films switch by nuclei and moving walls.", "Barriers have no measured values. Other dopants weren't checked, nor the effects of vacancies or strain.", "VASP's r²SCAN+rVV10 differs by 4% on 22 barriers (of 74 meV per formula unit on average).", "In undoped crystals, on 24 barriers (of 106 meV per formula unit on average), the differences from the RPA are 5% for r²SCAN+rVV10, 7% for r²SCAN, 5% for PBEsol, 9% for LDA and 12% for HSE06.", "The free path is searched twice, the second time harder, and the lower sound one is kept. ", "Our DFT code warns that the Berry phases' mesh is coarse, but 2×2×4 k-points changed 15 polarisations by 0.3% at most.", "Another quasi-random arrangement of the dopants changed 48 uniform barriers by 11% on average, and 37 meV per formula unit at most."], "starting_state": {"r²SCAN+rVV10": {"a_b_c_A": [5.24, 5.036, 5.079], "volume_per_cation_site_A3": 33.51, "by_element": {"Y": {"coordination": 6.4, "bond_A": 2.255, "bader_charge_e": 2.24}, "Hf": {"coordination": 6.7, "bond_A": 2.13, "bader_charge_e": 2.73}, "O": {"coordination": 3.4, "bond_A": 2.133, "bader_charge_e": -1.37}}, "mean_anion_shifts_from_fluorite_A": {"tetragonal_along_a": 0.341, "polar_along_c": 0.271, "antipolar_along_c": 0.271}, "mean_stress_in_the_plane_GPa": 0.3}, "gap_eV": {"r²SCAN+rVV10": 3.82, "HSE06": 4.94}}, "uniform_reversal": {"by the tetragonal structure": {"motion": "The threefold oxygens go back through their fluorite sites, and the same layers end polar.", "barrier_meV_per_formula_unit": {"r²SCAN+rVV10": 68.9, "r²SCAN": 69.2, "PBEsol": 63.8, "LDA": 60.9, "HSE06": 64.9}, "polarisation_uC_per_cm2": {"r²SCAN+rVV10": 49.0, "r²SCAN": 47.4, "PBEsol": 49.6, "LDA": 51.7}, "steepest_slope_as_a_field_there_and_back_MV_per_cm": {"r²SCAN+rVV10": [14.7, 13.5], "r²SCAN": [14.5, 13.2], "PBEsol": [14.1, 12.8], "LDA": [13.7, 12.5]}, "reversed_state's_energy_meV_per_formula_unit": {"r²SCAN+rVV10": 17.9, "r²SCAN": 17.5, "PBEsol": 15.8, "LDA": 16.3}, "r²SCAN+rVV10": {"band": "It began as a straight one by the undistorted tetragonal structure, since a band by way of the relaxed tetragonal minimum was higher.", "polarisation_normal_to_the_film_uC_per_cm2": 28.5, "anions'_mean_travel_against_the_cations_A": 0.535, "effective_charge_of_an_anion_over_that_travel_e": -1.95, "images": {"charge_switched_uC_per_cm2": [0.0, 5.9, 12.2, 19.2, 26.9, 34.7, 49.4, 60.0, 68.1, 77.9, 85.8, 92.0, 98.0], "energy_meV_per_formula_unit": [0.0, 7.6, 25.5, 45.6, 58.3, 61.5, 60.0, 65.6, 68.8, 61.1, 42.2, 25.3, 17.9], "largest_force_left_eV_per_A": 0.04}}, "top": {"r²SCAN+rVV10": {"a_b_c_A": [5.213, 5.064, 5.062], "angles_deg": [89.8, 90.5, 90.0], "volume_per_cation_site_A3": 33.4, "by_element": {"Y": {"coordination": 6.8, "bond_A": 2.26, "bader_charge_e": 2.24}, "Hf": {"coordination": 6.4, "bond_A": 2.128, "bader_charge_e": 2.73}, "O": {"coordination": 3.3, "bond_A": 2.134, "bader_charge_e": -1.37}}, "mean_anion_shifts_from_fluorite_A": {"tetragonal_along_a": 0.273, "polar_along_c": -0.093, "antipolar_along_c": -0.068}, "mean_stress_in_the_plane_GPa": -0.3}, "gap_eV": {"r²SCAN+rVV10": 4.27, "HSE06": 5.39}}}, "with the layers changing roles": {"motion": "The spacer layers turn polar as the polar ones turn into spacers. Halfway is the Pbcn structure, or the tetragonal one where the antipolar shift vanishes.", "barrier_meV_per_formula_unit": {"r²SCAN+rVV10": 65.3, "r²SCAN": 64.8, "PBEsol": 60.8, "LDA": 58.7, "HSE06": 61.5}, "polarisation_uC_per_cm2": {"r²SCAN+rVV10": 49.2, "r²SCAN": 47.1, "PBEsol": 49.2, "LDA": 51.5}, "steepest_slope_as_a_field_there_and_back_MV_per_cm": {"r²SCAN+rVV10": [15.0, 12.1], "r²SCAN": [14.6, 11.7], "PBEsol": [13.7, 11.1], "LDA": [13.7, 10.9]}, "reversed_state's_energy_meV_per_formula_unit": {"r²SCAN+rVV10": 16.4, "r²SCAN": 15.9, "PBEsol": 16.5, "LDA": 17.9}, "antipolar_shift_near_halfway_A": {"r²SCAN+rVV10": 0.03, "r²SCAN": 0.03, "PBEsol": 0.03, "LDA": 0.02}, "r²SCAN+rVV10": {"polarisation_normal_to_the_film_uC_per_cm2": 28.6, "anions'_mean_travel_against_the_cations_A": 0.537, "effective_charge_of_an_anion_over_that_travel_e": -1.95, "images": {"charge_switched_uC_per_cm2": [0.0, 1.7, 5.2, 10.3, 18.6, 35.6, 47.7, 66.6, 74.5, 80.8, 87.1, 92.7, 98.3], "energy_meV_per_formula_unit": [0.0, 0.9, 6.0, 19.6, 44.3, 61.5, 60.0, 65.3, 60.4, 49.7, 34.3, 21.9, 16.4], "largest_force_left_eV_per_A": 0.04}}, "top": {"r²SCAN+rVV10": {"a_b_c_A": [5.201, 5.071, 5.062], "angles_deg": [89.7, 90.6, 90.1], "volume_per_cation_site_A3": 33.37, "by_element": {"Y": {"coordination": 6.9, "bond_A": 2.268, "bader_charge_e": 2.24}, "Hf": {"coordination": 6.4, "bond_A": 2.126, "bader_charge_e": 2.73}, "O": {"coordination": 3.3, "bond_A": 2.132, "bader_charge_e": -1.37}}, "mean_anion_shifts_from_fluorite_A": {"tetragonal_along_a": 0.274, "polar_along_c": -0.084, "antipolar_along_c": 0.085}, "mean_stress_in_the_plane_GPa": -1.0}, "gap_eV": {"r²SCAN+rVV10": 4.27, "HSE06": 5.4}}}, "across the cation planes": {"motion": "The threefold oxygens go on through a plane of cations, by the Pbcm structure. That moves charge the opposite way to the other two routes.", "barrier_meV_per_formula_unit": {"r²SCAN+rVV10": 165.1, "r²SCAN": 176.2, "PBEsol": 165.1, "LDA": 164.0, "HSE06": 191.4}, "polarisation_uC_per_cm2": {"r²SCAN+rVV10": 67.5, "r²SCAN": 68.5, "PBEsol": 67.1, "LDA": 67.0}, "steepest_slope_as_a_field_there_and_back_MV_per_cm": {"r²SCAN+rVV10": [19.1, 18.1], "r²SCAN": [19.6, 19.1], "PBEsol": [19.3, 18.6], "LDA": [20.1, 19.1]}, "reversed_state's_energy_meV_per_formula_unit": {"r²SCAN+rVV10": 3.1, "r²SCAN": 3.3, "PBEsol": 2.9, "LDA": 2.8}, "r²SCAN+rVV10": {"polarisation_normal_to_the_film_uC_per_cm2": 39.2, "anions'_mean_travel_against_the_cations_A": 0.705, "effective_charge_of_an_anion_over_that_travel_e": -2.03, "images": {"charge_switched_uC_per_cm2": [0.0, 6.7, 16.3, 29.4, 46.2, 65.3, 86.6, 104.5, 118.5, 128.3, 134.9], "energy_meV_per_formula_unit": [0.0, 8.5, 43.0, 92.5, 142.9, 164.9, 143.6, 93.7, 41.6, 11.0, 3.1], "largest_force_left_eV_per_A": 0.05}}, "top": {"r²SCAN+rVV10": {"a_b_c_A": [5.284, 4.983, 5.007], "angles_deg": [91.4, 90.3, 90.1], "volume_per_cation_site_A3": 32.95, "by_element": {"Y": {"coordination": 6.2, "bond_A": 2.271, "bader_charge_e": 2.24}, "Hf": {"coordination": 6.1, "bond_A": 2.114, "bader_charge_e": 2.71}, "O": {"coordination": 3.1, "bond_A": 2.108, "bader_charge_e": -1.36}}, "mean_anion_shifts_from_fluorite_A": {"tetragonal_along_a": 0.352, "polar_along_c": 0.605, "antipolar_along_c": 0.604}, "mean_stress_in_the_plane_GPa": 1.3}, "gap_eV": {"r²SCAN+rVV10": 3.84, "HSE06": 4.88}}}}, "easiest_uniform_route": {"r²SCAN+rVV10": "with the layers changing roles", "r²SCAN": "with the layers changing roles", "PBEsol": "with the layers changing roles", "LDA": "with the layers changing roles", "HSE06": "with the layers changing roles"}, "lowest_free_path_found": {"search": "PET-MAD relaxed 14 paths, towards 3 reversed states. The one that was kept, by its r²SCAN+rVV10 top, began as the route across the cation planes, taken by single rows of oxygen. It has 10 high summits in PET-MAD, of which r²SCAN+rVV10 refined 2.", "barrier_meV_per_formula_unit": {"r²SCAN+rVV10": 51.9, "r²SCAN": 44.2, "PBEsol": 41.0, "LDA": 49.1, "HSE06": 41.2}, "PET-MAD": {"deepest_well_on_the_way_under_both_polar_states_meV_per_formula_unit": 6}, "r²SCAN+rVV10": {"barrier_eV_per_cell": 1.66, "barrier_over_the_lowest_uniform_one": 0.79, "rows_of_oxygen_at_the_top": {"under a fifth of the way": 4, "on their way": 4, "over four fifths of the way": 0}}, "top": {"r²SCAN+rVV10": {"a_b_c_A": [5.2, 5.068, 5.172], "angles_deg": [88.5, 89.4, 90.1], "volume_per_cation_site_A3": 34.06, "by_element": {"Y": {"coordination": 6.3, "bond_A": 2.247, "bader_charge_e": 2.24}, "Hf": {"coordination": 6.6, "bond_A": 2.127, "bader_charge_e": 2.72}, "O": {"coordination": 3.4, "bond_A": 2.131, "bader_charge_e": -1.37}}, "mean_anion_shifts_from_fluorite_A": {"tetragonal_along_a": 0.277, "polar_along_c": 0.524, "antipolar_along_c": 0.526}, "mean_stress_in_the_plane_GPa": 0.6}, "gap_eV": {"r²SCAN+rVV10": 4.15, "HSE06": 5.25}}}, "changes": {"from": "HfO2 with Y on 6.25% of the cation sites and compensating vacancies on 1.56% of the O sites, stress-free", "the barrier to uniform reversal by the tetragonal structure, in meV per formula unit": {"r²SCAN+rVV10": 2.5, "r²SCAN": 3.1, "PBEsol": 1.8, "LDA": 0.7, "HSE06": 3.9, "methods_agree_on_the_sign": "too close to tell"}, "the barrier to uniform reversal with the layers changing roles, in meV per formula unit": "Not compared, as the two cases' bands pass by different structures halfway.", "the barrier to uniform reversal across the cation planes, in meV per formula unit": {"r²SCAN+rVV10": 0.8, "r²SCAN": 0.2, "PBEsol": 0.3, "LDA": 1.7, "HSE06": -1.6, "methods_agree_on_the_sign": "too close to tell"}, "the barrier on the lowest free path found, in meV per formula unit": {"r²SCAN+rVV10": 0.7, "r²SCAN": -11.5, "PBEsol": -9.5, "LDA": -0.4, "methods_agree_on_the_sign": "too close to tell"}, "the polarisation that reverses by the tetragonal structure, in μC/cm²": {"r²SCAN+rVV10": 0.0, "r²SCAN": -0.1, "PBEsol": 0.1, "LDA": 0.0, "methods_agree_on_the_sign": "too close to tell"}, "the polarisation that reverses across the cation planes, in μC/cm²": {"r²SCAN+rVV10": 0.0, "r²SCAN": 0.0, "PBEsol": 0.0, "LDA": 0.0, "methods_agree_on_the_sign": "too close to tell"}}, "r²SCAN+rVV10_structure_at_the_top_with_the_layers_changing_roles": {"cell_A": [[10.402, 0.072, -0.023], [-0.087, 10.141, -0.023], [-0.087, 0.072, 10.123]], "fractional_positions": {"Y": "0.9999 0.9951 0.0253; 0.2421 0.5032 0.2752", "Hf": "0.0069 0.9980 0.5233; 0.9923 0.2523 0.2760; 0.9965 0.2563 0.7736; 0.0035 0.5008 0.0216; 0.0100 0.4937 0.5224; 0.9899 0.7512 0.2740; 0.9964 0.7506 0.7705; 0.2407 0.9949 0.2814; 0.2431 0.9924 0.7734; 0.2370 0.2322 0.0063; 0.2615 0.2526 0.5228; 0.2432 0.5002 0.7774; 0.2542 0.7578 0.0309; 0.2611 0.7521 0.5249; 0.5009 0.0132 0.0252; 0.5098 0.9990 0.5286; 0.5049 0.2463 0.2792; 0.4928 0.2619 0.7805; 0.5083 0.5197 0.0109; 0.5056 0.5004 0.5225; 0.4976 0.7566 0.2763; 0.4906 0.7631 0.7776; 0.7440 0.9995 0.2723; 0.7481 0.9919 0.7740; 0.7572 0.2465 0.0151; 0.7588 0.2499 0.5245; 0.7374 0.5005 0.2705; 0.7486 0.4964 0.7693; 0.7575 0.7506 0.0155; 0.7591 0.7498 0.5216", "O": "0.1563 0.1114 0.1374; 0.0900 0.1110 0.3786; 0.1673 0.1118 0.6268; 0.1080 0.1248 0.8816; 0.1048 0.3619 0.1418; 0.1403 0.3620 0.4047; 0.1065 0.3705 0.6508; 0.1422 0.3721 0.8952; 0.1500 0.6133 0.1168; 0.0910 0.6179 0.3853; 0.1638 0.6158 0.6319; 0.0908 0.6089 0.8732; 0.1102 0.8582 0.1554; 0.1474 0.8698 0.4046; 0.1040 0.8712 0.6497; 0.1455 0.8636 0.8936; 0.3999 0.1710 0.1239; 0.3458 0.1359 0.3820; 0.4197 0.1424 0.6329; 0.3507 0.1303 0.8790; 0.3992 0.3805 0.3869; 0.3548 0.3866 0.6475; 0.3881 0.3825 0.9135; 0.4005 0.6340 0.1348; 0.3508 0.6449 0.3889; 0.4163 0.6395 0.6349; 0.3484 0.6371 0.8849; 0.3528 0.8939 0.1467; 0.3995 0.8865 0.3986; 0.3567 0.8844 0.6496; 0.3934 0.8858 0.9015; 0.6463 0.1333 0.1418; 0.5972 0.1093 0.3864; 0.6678 0.1068 0.6296; 0.6008 0.1316 0.8885; 0.5668 0.3925 0.1520; 0.6501 0.3631 0.3914; 0.6034 0.3631 0.6428; 0.6419 0.3828 0.8970; 0.6511 0.6301 0.1340; 0.5915 0.6125 0.3804; 0.6645 0.6055 0.6243; 0.6048 0.6336 0.8802; 0.5949 0.8880 0.1521; 0.6487 0.8651 0.3958; 0.6065 0.8641 0.6488; 0.6399 0.8839 0.9039; 0.8928 0.1412 0.1392; 0.8437 0.1338 0.3865; 0.9166 0.1385 0.6317; 0.8492 0.1281 0.8821; 0.8388 0.3857 0.1431; 0.8954 0.3829 0.3970; 0.8566 0.3799 0.6492; 0.8943 0.3719 0.8994; 0.9041 0.6363 0.1295; 0.8383 0.6367 0.3764; 0.9117 0.6351 0.6276; 0.8479 0.6234 0.8848; 0.8456 0.8764 0.1507; 0.8977 0.8807 0.3982; 0.8548 0.8818 0.6450; 0.8868 0.8666 0.8909"}}, "run_times": ["tighter r²SCAN+rVV10 relaxations of the phases in our DFT code, 5 runs (95 atoms): 72 to 303 s each on 8 vCPUs (AMD EPYC 9755, Intel Xeon).", "one route's r²SCAN+rVV10 relaxations and elastic bands in our DFT code, with starts and steps from PET-MAD, 4 runs (95 atoms): 678 to 1,603 s each on 8 vCPUs (AMD EPYC 9755).", "a search for paths with PET-MAD, and its r²SCAN+rVV10 saddles in our DFT code, 2 runs (95 atoms): 877 to 1,475 s each on 16 vCPUs (Intel Xeon 6975P-C).", "r²SCAN+rVV10 single points in our DFT code, with a search for lower electronic states and Bader charges (95 atoms): 2,562 s on 8 vCPUs (AMD EPYC 9755).", "the phases, bands and saddle relaxed again in r²SCAN, in our DFT code, with steps from PET-MAD (95 atoms): 1,931 s on 8 vCPUs (AMD EPYC 9755).", "tighter r²SCAN relaxations of the phases in our DFT code (95 atoms): 295 s on 8 vCPUs (AMD EPYC 9755).", "r²SCAN single points in our DFT code, with a search for lower electronic states (95 atoms): 876 s on 8 vCPUs (AMD EPYC 9755).", "the phases, bands and saddle relaxed again in PBEsol, in our DFT code, with steps from PET-MAD (95 atoms): 1,601 s on 8 vCPUs (AMD EPYC 9755).", "tighter PBEsol relaxations of the phases in our DFT code (95 atoms): 190 s on 8 vCPUs (AMD EPYC 9755).", "PBEsol single points in our DFT code, with a search for lower electronic states (95 atoms): 238 s on 8 vCPUs (AMD EPYC 9755).", "the phases, bands and saddle relaxed again in LDA, in our DFT code, with steps from PET-MAD (95 atoms): 2,152 s on 8 vCPUs (AMD EPYC 9755).", "tighter LDA relaxations of the phases in our DFT code (95 atoms): 178 s on 8 vCPUs (AMD EPYC 9755).", "LDA single points in our DFT code, with a search for lower electronic states (95 atoms): 228 s on 8 vCPUs (AMD EPYC 9755).", "HSE06 single points in our DFT code, with a search for lower electronic states (95 atoms): 68 s on one H100.", "r²SCAN+rVV10 single points in our DFT code, with a search for lower electronic states and Berry phases (95 atoms): 2,971 s on 8 vCPUs (AMD EPYC 9755).", "r²SCAN single points in our DFT code, with a search for lower electronic states and Berry phases (95 atoms): 3,079 s on 8 vCPUs (AMD EPYC 9755).", "PBEsol single points in our DFT code, with a search for lower electronic states and Berry phases (95 atoms): 756 s on 8 vCPUs (AMD EPYC 9755).", "LDA single points in our DFT code, with a search for lower electronic states and Berry phases (95 atoms): 728 s on 8 vCPUs (AMD EPYC 9755)."]}